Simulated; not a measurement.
{"formula": "Fe6Ge2B", "space_group": "P-62m", "property": "electric field gradients and quadrupole couplings", "method": {"name": "r²SCAN", "program": "dft", "known_error": "In our tests on 74 crystals, none a known magnet or with a U, 83 quadrupole couplings lay typically 10% from the measured ones, but small ones can be far off, and in four salts with nearly degenerate d orbitals Fe's Mössbauer splittings were mostly 1.6 to 3 times too large."}, "notes": ["The gradients are for atoms at rest. Vzz is the tensor's principal value of largest size. A coupling is the size of eQVzz/h, for the isotope's tabulated quadrupole moment Q (Stone, IAEA, INDC(NDS)-0833, 2021). A site's number counts its element's sites in the structure's order.", "The gradients are those of the magnetic state, whose order, uneven filling of the orbitals or slight distortion can give a site a gradient or an asymmetry that the structure's symmetry forbids. Where it makes a site's atoms differ, the largest is given. An NQR line leaves out the hyperfine field of that order, which would split it.", "The remaining notes are on the crystal's structure and ground state.", "r²SCAN puts the magnetic metals Cr, Fe and Co too low in energy beside many of their compounds, so one that has been made can seem unstable, most of all where that element is among its competing phases.", "r²SCAN can give a metal moments that are too large, or that the real one lacks, and can choose the wrong order."], "caution": "Some of these results are doubtful; see the notes after them.", "values": {"sites": {"Fe1": {"Vzz_1e21_V_per_m2": -2.27, "asymmetry": 0.98}, "Fe2": {"Vzz_1e21_V_per_m2": 2.38, "asymmetry": 0.43}, "Ge": {"Vzz_1e21_V_per_m2": 8.25, "asymmetry": 0.0, "isotope": "73Ge", "quadrupole_coupling_size_MHz": 39.1, "highest_NQR_line_MHz": 6.52}, "B": {"Vzz_1e21_V_per_m2": -0.29, "asymmetry": 0.0, "Vzz_axis": "along c", "isotope": "11B", "quadrupole_coupling_size_MHz": 0.284, "highest_NQR_line_MHz": 0.142}}}, "structure": {"cell": {"a": 6.287, "c": 2.991}, "sites": [["Fe", "3f", 0.2376, 0, 0], ["Fe", "3g", 0.6295, 0, 0.5], ["Ge", "2c", "1/3", "2/3", 0], ["B", "1b", 0, 0, 0.5]], "relaxed_in": "r²SCAN", "starting_structure": "a calculated one from the Open Quantum Materials Database"}, "ground_state": {"method": "r²SCAN", "program": "dft", "energy_above_hull_meV_per_atom": 22, "magnetic_order": "ferromagnetic"}, "notes_on_the_results": {"notes": ["By Löwdin's projections, B's p orbital along the axis of Vzz holds 0.96 electrons, and the two across it 1.00 each on average. These counts move charge from anions to cations, so they compare only between sites with like neighbours, and to about 0.03 electron. In our tests an imbalance of under 0.2 electron followed the gradient poorly.", "At Fe1, Fe2 and Ge, a coarser mesh of k-points may change the gradient by up to a quarter, or by 0.04 × 10²¹ V/m² where it is small.", "Where the asymmetry is near 1, Vzz's sign and axis say little."]}, "run_times": {"this_property": ["r²SCAN single point with electric field gradients, 2 runs (9 atoms, spin-polarised): 42 s (2,100 k-points) and 85 s (4,563 k-points) on 16 vCPUs (AMD EPYC).", "r²SCAN single point (9 atoms, 1,088 k-points, spin-polarised): 97 s on 4 vCPUs (AMD EPYC).", "Together these used 40 vCPU-minutes."]}}